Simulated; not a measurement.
{"step": "HCN* → CN* + H*", "face": "NiSi(010)", "about": "Part of a network of reactions for the thermal atomic layer deposition of NiSi on itself. The slab was cut from the crystal at rev-vdW-DF2's lattice (a = 5.156, b = 3.364, c = 5.600 Å), and is 6.7 Å thick, with its lowest 40% of atoms held and Ni and Si outermost. In rev-vdW-DF2 its surface energy is 16% above that of the lowest face that was tried, (111), at chemical potentials midway between those of the film's equilibria with its two neighbouring solids. In rev-vdW-DF2's tests of this slab with Cl, CO and an adatom, a finer k-mesh than the energies' moved an energy of adsorption by up to 0.01 eV (0.9%), a wider cell (where the site was the same) by 0.05 eV (3.9%), and more held layers by 0.03 eV (2.3%), where the percentages are of those energies' mean size. Large adsorbates in the wide cell also shift the top atoms sideways, by up to 0.5 Å, which those tests don't cover. ", "method": "Plane-wave PAW DFT in our DFT code. rev-vdW-DF2 made the structures and vibrations, from starts that learned potentials proposed, and r²SCAN+rVV10, optB88-vdW and RPBE are single points on those structures. optB88-vdW is close kin to rev-vdW-DF2, so their agreement shows little, and RPBE has no dispersion, so it binds large fragments too weakly. A star marks what is adsorbed. Each fragment is alone in its cell on a clean face, where a film that grows is crowded and rough. Energies are electronic, with no zero-point energy unless they say so. The slab is Ni40Si40, with its lowest 32 atoms held, in a cell of 1.16 nm² by 22.5 Å, with a dipole correction. Its k-mesh is 2×2 shifted for structures and 3×3 shifted for energies, which are extrapolated from a Gaussian smearing of 0.2 eV. Each energy had a search for lower electronic states. rev-vdW-DF2's also tested for a magnet, and the other methods have spin only where it found one. Wavenumbers are with the slab held still, so by the reduced mass the stretch of a bond to one of its atoms is too low, by up to about half where that atom is much the lighter. Reactants and products are each at their lowest found, and apart, from runs that aren't among those timed here. Free molecules and solids were relaxed in rev-vdW-DF2 too, in cells and meshes of their own, and each method has one cutoff for them and the slab. Atoms count as bonded within 1.22 times the sum of their covalent radii plus 0.1 Å, and hollows of different stacking aren't told apart.", "search": "The learned potential PET-MAD began 18 scans and 40 guesses with the bonds half made, and refined the lowest, which it also tried at 24 other places. Another learned potential climbed from 32 copies of the lowest tops. DFT tried 2 of the lowest paths, and a lower one may exist. Moves between sites and conformers are taken to be faster than the step. One calculator jumped between all these structures, which is the likely cause of any warning on its trajectory's energy.", "known_errors": ["Against 15 barriers of small molecules on Ru, Rh, Ir and NiAl, derived from measurements (three are those of functionals that match molecular beams, one of them RPBE), the mean absolute error was 0.41 eV (46% of the mean size) in rev-vdW-DF2, 0.50 (55%) in r²SCAN+rVV10, 0.35 (39%) in optB88-vdW and 0.16 (18%) in RPBE. On average rev-vdW-DF2 put the 7 from the gas 0.56 eV (77%) too low, the 5 splittings on the surface 0.29 eV (31%) too low and the 3 recombinations 0.28 eV (22%) too high. In rev-vdW-DF2, 29 differences between them of over 0.2 eV (0.87 on average) were 58% off, and 86% had the right sign. So rev-vdW-DF2 missed our pass mark (0.2 eV and 25%, with differences under 50% off and 85% right in sign). RPBE met it. Trends between faces are barely tested. No measured case had a halogen, a precursor or a large ligand, or was on Mo or a silicide.", "A random 162 steps were searched again on PET-MAD alone, about three times as hard and from another seed. In rev-vdW-DF2 its top was over 0.1 eV lower (about 14% of a typical barrier) in 24, and that much higher in 11. Only 10 of the lower ones were converged saddles that lead to the products, and those were at most 0.5 eV lower.", "As a test of the program alone, VASP made r²SCAN+rVV10 single points on the same structures for 1099 steps of smaller fragments without spin. Its barriers differed from our DFT code's by a mean 0.004 eV (0.6% of their mean size), and by at most 0.03."], "outcome": "The top is a saddle that was converged on DFT's forces, with a negative curvature along its mode. DFT relaxations from its two sides gave the structures before and after it. Those could stop at 0.05 eV/Å, so either may be a shelf and no true minimum.", "top_above_the_reactants_eV": {"rev-vdW-DF2": 1.2, "r²SCAN+rVV10": 1.27, "optB88-vdW": 1.24, "RPBE": 1.19, "range": "0.08 eV, 7% of their mean size (0.07 eV without RPBE)"}, "top_above_the_free_molecule_eV": {"rev-vdW-DF2": -0.58, "r²SCAN+rVV10": -0.8, "optB88-vdW": -0.51, "RPBE": 0.0, "range": "0.80 eV, 169% of their mean size (0.29 eV without RPBE)", "signs": "too near zero to tell"}, "reaction_energy_eV": {"rev-vdW-DF2": 0.17, "r²SCAN+rVV10": 0.1, "optB88-vdW": 0.18, "RPBE": 0.28, "range": "0.18 eV, 99% of their mean size (0.08 eV without RPBE)", "signs": "agree"}, "rates": {"about": "By transition-state theory, at kT/h over the highest in free energy of the top and the two sides, with no tunnelling, diffusion or count of equivalent paths. Where two fragments meet, a constant is per site, and is to be multiplied by both coverages. The adsorbate's atoms vibrate harmonically on a rigid slab, with imaginary modes and those under 50 cm⁻¹ raised to that, which understates the entropy of what is loosely bound.", "°C": [200, 300, 400], "forward": {"rev-vdW-DF2_zero_point_change_to_the_top_eV": -0.16, "rev-vdW-DF2_prefactor_over_the_top_at_300_°C_per_s": "1.3e+13", "log10_rate_constant_per_s": {"rev-vdW-DF2": [2.0, 4.0, 5.4], "r²SCAN+rVV10": [1.2, 3.4, 4.9], "optB88-vdW": [1.5, 3.6, 5.1], "RPBE": [2.1, 4.1, 5.5], "range": [0.9, 0.7, 0.6], "range_without_RPBE": [0.8, 0.6, 0.5]}}, "backward": {"rev-vdW-DF2_zero_point_change_to_the_top_eV": -0.06, "rev-vdW-DF2_prefactor_over_the_top_at_300_°C_per_s": "1.1e+13", "log10_rate_constant_per_s": {"rev-vdW-DF2": [2.7, 4.6, 5.9], "r²SCAN+rVV10": [1.2, 3.3, 4.8], "optB88-vdW": [2.3, 4.2, 5.6], "RPBE": [4.0, 5.6, 6.8], "range": [2.8, 2.3, 2.0], "range_without_RPBE": [1.5, 1.3, 1.1]}}, "from_the_gas": {"about": "Of an ideal gas that is trapped at every collision, and then either leaves or takes this step, on 15 sites a nm².", "collisions_per_site_and_s_at_10_Pa": [16000.0, 14000.0, 13000.0], "log10_chance_per_collision": {"rev-vdW-DF2": [0.0, 0.0, 0.0], "r²SCAN+rVV10": [0.0, 0.0, 0.0], "optB88-vdW": [0.0, 0.0, 0.0], "RPBE": [-2.7, -2.8, -2.8], "range": [2.7, 2.8, 2.8], "range_without_RPBE": [0.0, 0.0, 0.0]}}}, "in_rev-vdW-DF2": {"apart": {"HCN*": "C to 1 Si; N to 1 Si", "CN*": "C to 1 Ni; N to 1 Si", "H*": "H to 1 Si"}, "along_the_path": {"before": {"eV_against_the_top_on_the_structures_mesh": -0.86, "parting_C1–H2_Å": 1.11, "bonded": "C to 2 Ni; N to 1 Ni and 1 Si"}, "top": {"eV_against_the_top_on_the_structures_mesh": 0.0, "parting_C1–H2_Å": 1.54, "bonded": "C to 2 Ni; H to 1 Ni; N to 1 Si"}, "after": {"eV_against_the_top_on_the_structures_mesh": -0.48, "parting_C1–H2_Å": 2.26, "bonded": "C to 2 Ni; H to 2 Ni; N to 1 Si"}}, "at_the_top": {"bonds_to_the_slab_Å": {"C1–Ni(s)": [1.81, 1.99], "H2–Ni(s)": [1.53], "N3–Si(s)": [1.8]}, "own_bonds_Å": {"C1–N3": 1.24}, "bader_charge_e": -1.05, "bader_charges_e": {"C1": 0.48, "H2": -0.01, "N3": -1.52}, "work_function_eV": {"clean": 5.01, "with_it": 4.99}, "d_band_centre_of_the_bonded_atoms_when_clean_eV": -1.77, "largest_move_of_a_slab_atom_Å": 1.52, "wavenumbers_cm-1": "757i 147 296 359 362 412 596 1627 1775", "structure_Å": "C1 0.00 0.00 1.05; H2 -0.66 -1.34 1.40; N3 1.12 0.17 1.55; Ni(s) -1.26 -0.86 0.08; Ni(s) -0.51 1.62 0.01; Si(s) 2.50 0.43 0.41"}}, "notes": ["No barrier was sought between the gas and its adsorbed state."], "notes_on_the_results": {"doubts": ["The top moves an atom of the slab by 1.52 Å, so it doesn't simply lie on the face as that was cut."]}, "run_times": ["a search for a fragment's poses with the learned potential PET-MAD (83 atoms): 183 s on 16 vCPUs (AMD EPYC).", "a search for a step's saddles with the learned potential PET-MAD (83 atoms): 1,307 s on 16 vCPUs (Intel Xeon).", "rev-vdW-DF2 search for a saddle and its ends in our DFT code, with the learned potential PET-MAD choosing the steps (83 atoms): 1,140 s on 16 vCPUs (AMD EPYC).", "rev-vdW-DF2 relaxation of a slab in our DFT code (80 atoms): 40 s on 16 vCPUs (Intel Xeon).", "rev-vdW-DF2 single point on a slab in our DFT code, with a search for lower electronic states, 3 runs (80 to 83 atoms): 25 to 326 s each on 16 vCPUs (AMD EPYC, Intel Xeon).", "r²SCAN+rVV10 single point on a slab in our DFT code, with a search for lower electronic states, 2 runs (80 to 83 atoms): 243 to 757 s each on 16 vCPUs (Intel Xeon).", "optB88-vdW single point on a slab in our DFT code, with a search for lower electronic states, 2 runs (80 to 83 atoms): 43 to 48 s each on 16 vCPUs (AMD EPYC, Intel Xeon).", "RPBE single point on a slab in our DFT code, with a search for lower electronic states, 2 runs (80 to 83 atoms): 28 to 31 s each on 16 vCPUs (AMD EPYC).", "searches for saddles and their ends with a learned potential, and not DFT (83 atoms): 24 s on one shared H100.", "rev-vdW-DF2 force constants of an adsorbate by finite differences in our DFT code (83 atoms): 629 s on 16 vCPUs (Intel Xeon)."]}